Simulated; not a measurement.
{"formula": "BeO", "space_group": "P4_2/mnm", "property": "relaxed structure and formation energy", "method": {"name": "r²SCAN", "program": "dft", "known_error": "On oxides and halides in our tests, it missed measured formation enthalpies by 0.07 eV per atom and volumes by 1% on average. Its competing phases and elements may have used one too. Put on one zero, their energies agreed within 0.13 meV per atom in nine of ten, but about one magnetic run in fifty ended in another state."}, "notes": ["A learned potential took the relaxation's first steps, and DFT finished it. No distortion of lower symmetry was looked for, except any that an order of spins or orbitals brings, so the crystal may be unstable against one.", "The hull is built from a list of measured and predicted phases of these elements, in the same method. Most of those were relaxed by a learned potential and then loosely by DFT, which in a few left the potential's cell as it was.", "The formation energy is relative to hcp Be and O₂ molecules.", "A real form can lie above another if it is made at high pressure or temperature. DFT can also misrank two forms, as r²SCAN puts rutile above anatase, and hcp Co above bcc.", "The gap in r²SCAN is typically 20 to 30% too narrow, by our tests."], "values": {"formation_energy_eV_per_atom": -2.963, "energy_above_hull_meV_per_atom": 15, "cohesive_energy_eV_per_atom": 6.28, "band_gap_eV": 8.09, "gap_is_direct": false, "least_direct_gap_eV": 8.12, "density_g_per_cm3": 2.92, "volume_Å3_per_atom": 7.11, "magnetic_order": "none", "dimensions_of_bonding": 3, "is_polar": false, "nearest_neighbours_Å": {"Be–O": 1.61}, "neighbours": {"Be": "4 O (2 at 1.61 and 2 at 1.67 Å) [BeO₄ tetrahedron, angles 95 to 112°]", "O": "4 Be (2 at 1.61 and 2 at 1.67 Å)"}, "shortest_distances_of_other_pairs_Å": {"Be–Be": 2.26}, "lowest_mixture_of_other_formulas": [{"formula": "O2", "space_group": "C2/m", "share_of_atoms": 0.5, "formation_energy_eV_per_atom": -0.028, "structure_is_from": "the Materials Project"}, {"formula": "Be", "share_of_atoms": 0.5}], "energy_above_that_mixture_meV_per_atom": -2948}, "measured": ["The measured melting point is 2820 K, from the enthalpy at high temperatures (Kandyba et al., 1960).", "Measured on BeO (P63mc): band gap 10.6 eV.", "Measured on BeO (P63mc): band gap 10.5 eV (300 K, average over anisotropy).", "Measured on BeO (wurtzite, P63mc): band gap 10.5 eV (approximate value).", "Measured on BeO (wurtzite, P63mc): band gap 10.6 eV.", "Measured on BeO (P63mc): cohesive energy 269 kcal/mol (298 K).", "Measured on BeO (P63mc): cohesive energy 1175 kJ/mol, or 6.089 eV per atom (atomization energy of the solid, per formula unit).", "Measured on BeO (P63mc): cohesive energy 1175 kJ/mol (atomization energy of the solid, per formula unit).", "Measured: density 2.69 g/cm³ (beta, tetragonal).", "Measured: density 2.69 g/cm³ (β, tetragonal, theoretical density, high-temperature phase).", "Measured on BeO (bromellite, P63mc): formation enthalpy -609.4 kJ/mol (298.15 K).", "Measured on BeO (bromellite, P63mc): formation enthalpy -145.7 kcal/mol.", "Measured on BeO (P63mc): formation enthalpy -608 kJ/mol (298 K).", "Measured: volume 6.97 Å³/atom (diffraction)."], "structure": {"cell": {"a": 4.604, "c": 2.683}, "sites": [["Be", "4f", 0.1733, 0.1733, 0], ["O", "4g", 0.1889, 0.8111, 0]], "relaxed_in": "r²SCAN", "before_relaxation": {"source": "a calculated one from the Materials Project", "space_group": "P4_2/mnm", "cell": {"a": 4.609, "c": 2.685}, "sites": [["Be", "4f", 0.1736, 0.1736, 0], ["O", "4g", 0.1886, 0.8114, 0]]}}, "notes_on_the_results": {"notes": ["Through its 4 O, Be shares an edge with 1 Be, and corners with 10 Be (Be–O–Be 112 to 114°).", "The crystal lies 15 meV per atom above another structure of this formula, a measured one (COD 9008861) in space group P6_3mc. That structure has a formation energy of −2.978 eV per atom and 6.8 Å³ per atom, and is listed with 4 atoms in its primitive cell. On its own mesh of k-points, that structure's gap is 8.6 eV in r²SCAN.", "The relaxed crystal is itself among the listed phases, one from the Materials Project, and the Materials Project or the COD lists a sample in its space group.", "No moments survive from a start with parallel spins.", "The band gap is indirect, from a point near k = (0.07, 0.07, 0.02) to Γ. At their nearest, the two edges' k-points lie 0.14 Å⁻¹ apart. The least direct gap lies at Γ. Here k is in the reciprocal axes of the conventional cell."]}, "run_times": {"relaxation_and_ground_state": ["r²SCAN single point, 2 runs (8 atoms): 5 s (160 k-points, spin-polarised) and 5 s (648 k-points) on 4 vCPUs (AMD EPYC).", "r²SCAN relaxation (8 atoms, 160 k-points, 5 steps): 4 s on 4 vCPUs (AMD EPYC).", "r²SCAN single point with band energies, 3 runs (8 atoms, 160 k-points): from 4 s (bands at 14 k-points) to 5 s (bands at 119 k-points) on 4 vCPUs (AMD EPYC), summing to 13 s.", "Together these used 1.8 vCPU-minutes."]}}